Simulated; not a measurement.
{"formula": "YPd9In2", "space_group": "P4/mmm", "property": "optical response and colour of a metal", "method": {"name": "r²SCAN", "program": "dft", "known_error": "In our tests on 21 metals, its reflectance near 633 nm missed the measured one by 4 percentage points in the median, but by 19 to 28 in copper, TiN and AuAl₂, and in an earlier test by 38 in VN."}, "notes": ["The spectrum is that of independent particles, without local fields or spin–orbit coupling. The free electrons' damping isn't calculated, but taken as 0.1 eV. The transitions between bands are smeared by 0.1 eV, and their lifetimes, which would smooth peaks and dips, are left out.", "A reflectance is a flat surface's at normal incidence, and the colour is that of its mirror reflection in daylight. They and ε are means over polarisations. The film is free-standing and has that mean ε, and the sunlight is AM1.5G. The sphere is far smaller than the wavelength, and a value for a range is a mean over photon energy.", "The lowest plasmon is taken as the first energy at which ε₁ rises through zero with an ε₂ under 2, or under 5 if that zero is sharp."], "structure": {"cell": {"a": 4.042, "c": 12.046}, "sites": [["Y", "1a", 0, 0, 0], ["Pd", "1c", 0.5, 0.5, 0], ["Pd", "2e", 0, 0.5, 0.5], ["Pd", "2h", 0.5, 0.5, 0.3347], ["Pd", "4i", 0, 0.5, 0.1734], ["In", "2g", 0, 0, 0.338]], "relaxed_in": "r²SCAN", "starting_structure": "a calculated one from the Alexandria database"}, "values": {"unscreened_plasma_energy_of_free_electrons_eV": 4.01, "least_unscreened_plasma_energy_over_polarisations_eV": 3.3, "polarisation_of_plasmon_and_onset": "across c", "lowest_plasmon_eV": null, "interband_onset_eV": null, "reflectance_percent": {"450 nm": 57, "550 nm": 60, "633 nm": 56, "650 nm": 56}, "permittivity_at_633_nm": {"ε1": 1.8, "ε2": 25}, "interband_ε2": {"0.5 eV": 57, "0.75 eV": 42, "1 eV": 35, "1.25 eV": 22, "1.5 eV": 25, "2 eV": 25, "3 eV": 12, "5 eV": 6.7}, "colour_CIELAB": {"L*": 82, "a*": -5, "b*": 1, "C*": 5}, "sunlight_absorbed_by_an_opaque_piece_percent": 40, "daylight_through_a_10_nm_film_percent": 17, "width_of_hyperbolic_range_eV": 0.0, "absorption_of_a_small_sphere_in_water_um2_per_um3": {"400 to 700 nm": 15, "700 to 1350 nm": 5.3}, "mean_interband_ε2_from_800_to_2500_nm": 35}, "ground_state": {"method": "r²SCAN", "program": "dft", "energy_above_hull_meV_per_atom": 20, "magnetic_order": "none"}, "notes_on_the_results": {"notes": ["The free electrons' plasma energy is 4.01 eV (4.3 across c and 3.3 along c). The plasmon is given for light polarised across c, where the crystal conducts best. That polarisation's ε₁ first rises through zero at 1.21 eV, but with an ε₂ of 22 that is too damped to count as a plasmon. That polarisation has no plasmon up to 24 eV.", "For light polarised across c, the ε₂ of the transitions between bands is already over 1 at 0.3 eV, the lowest energy that is looked at, so no onset is given.", "At 633 nm, depending on the polarisation, it reflects 55% across c and 59% along c, a contrast of 4 points.", "The absorption of a small sphere of it in water has no strong, clear peak between 0.5 and 5 eV, but rises to 75 μm² per μm³ by 5 eV. The sphere's plasmon needs ε₁ near −3.5 and a small ε₂.", "From 6.79 eV to 7.05 eV, ε₁ is negative for one polarisation and positive for another, and that is the widest of several such stretches. But to count as hyperbolic it has to be larger in size than ε₂ in both, and no such range is 0.05 eV wide. Within that stretch it comes nearest at 6.92 eV, where ε is −0.84 + 3.7i across c and 0.23 + 4.1i along c."]}, "run_times": {"this_property": ["r²SCAN single point with independent-particle optics (12 atoms, 324 k-points, 162-point k-mesh for the optics, 210 bands, k·p interpolation between the k-points): 3.6 min on 4 vCPUs (AMD EPYC)."]}}